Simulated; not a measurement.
{"formula": "InB5O8(OH)2", "space_group": "C2", "property": "Seebeck coefficient against doping and temperature", "of": {"carriers": "holes"}, "method": {"name": "Boltzmann equation at a constant relaxation time, on r²SCAN's bands with spin–orbit coupling", "program": "The DFT code and BoltzTraP2 26.3.1", "known_error": "In our only tests with gaps over 1 eV in r²SCAN, on three oxides and TiCoSb, whose gaps reach 2.2 eV, it fell short of all 14 measured coefficients, typically by a third. Our checks add no k-points between the lines that a note describes, so a value can occasionally be off by several times what they show, above all where many bands cross near an edge, as in a supercell."}, "notes": ["Each mass is that of one parabolic band with as many holes and the same conductivity or Seebeck coefficient.", "The values without an axis are for grains of all orientations side by side. In so low a symmetry the axes are the conductivity's principal ones, which are found anew at each doping and temperature.", "While one sign of carrier conducts, the coefficient depends on how the relaxation time changes with energy, and not on its length. The second set of values has scattering in proportion to the density of states, which in doped crystals missed measurements by more, nearly always falling short, and sometimes had the wrong sign.", "Doping only moves the Fermi level in the static crystal's bands, which is crude at 10²¹ per cm³. Phonon drag and polarons are left out, and whether the crystal can be so doped or so heated isn't calculated.", "The remaining notes are on the crystal's structure and ground state.", "The gap in r²SCAN is typically 20 to 30% too narrow, by our tests."], "caution": "Some of these results are doubtful; see the notes after them.", "values": {"net_doping_per_cm3": [1e+18, 1e+19, 1e+20, 1e+21], "seebeck_coefficient_microvolt_per_K": {"300 K": [790, 591, 393, 195], "600 K": [837, 638, 440, 240], "900 K": [868, 669, 471, 272]}, "seebeck_coefficient_with_scattering_by_density_of_states_microvolt_per_K": {"300 K": [775, 576, 378, 184], "600 K": [848, 650, 451, 256], "900 K": [890, 692, 494, 297]}, "seebeck_coefficient_by_axis_microvolt_per_K": {"best conducting": {"300 K": [798, 599, 402, 215], "600 K": [862, 663, 465, 266], "900 K": [892, 693, 495, 296]}, "second": {"300 K": [793, 594, 394, 185], "600 K": [815, 616, 418, 216], "900 K": [835, 637, 438, 262]}, "third": {"300 K": [778, 579, 381, 182], "600 K": [822, 624, 426, 226], "900 K": [857, 658, 460, 237]}}, "conductivity_over_relaxation_time_1e18_per_ohm_m_s": {"300 K": [0.0035, 0.035, 0.35, 3.3], "600 K": [0.0026, 0.026, 0.26, 2.4], "900 K": [0.0021, 0.021, 0.21, 2.0]}, "conductivity_over_relaxation_time_by_axis_1e18_per_ohm_m_s": {"best conducting": {"300 K": [0.0038, 0.038, 0.37, 3.6], "600 K": [0.0032, 0.032, 0.32, 3.2], "900 K": [0.003, 0.03, 0.3, 3.0]}, "second": {"300 K": [0.0035, 0.035, 0.35, 3.3], "600 K": [0.0023, 0.023, 0.23, 2.1], "900 K": [0.0017, 0.017, 0.17, 1.6]}, "third": {"300 K": [0.0033, 0.033, 0.32, 3.0], "600 K": [0.0021, 0.021, 0.21, 2.0], "900 K": [0.0017, 0.017, 0.16, 1.6]}}, "fermi_level_below_the_valence_band_top_eV": {"300 K": [-0.19, -0.13, -0.07, 0.0], "600 K": [-0.42, -0.3, -0.18, -0.05], "900 K": [-0.66, -0.48, -0.3, -0.12]}, "conductivity_mass_in_electron_masses": {"300 K": [8.0, 8.0, 8.1, 8.6], "600 K": [11, 11, 11, 12], "900 K": [13, 13, 13, 14]}, "seebeck_mass_in_electron_masses": {"300 K": [9.9, 9.9, 9.9, 9.2], "600 K": [7.1, 7.1, 7.1, 6.8], "900 K": [6.0, 6.0, 6.0, 5.8]}, "highest_power_factor_over_relaxation_time_1e10_W_per_m_K2_s": {"300 K": 13, "600 K": 14, "900 K": 15}, "doping_at_that_power_factor_per_cm3": {"300 K": 1e+21, "600 K": 1e+21, "900 K": 1e+21}, "seebeck_coefficient_at_that_power_factor_microvolt_per_K": {"300 K": 195, "600 K": 240, "900 K": 272}, "gap_of_these_bands_eV": 5.39}, "structure": {"cell": {"a": 4.377, "b": 7.856, "c": 8.594, "beta": 104}, "sites": [["In", "2a", 0, 0.0009, 0], ["H", "4c", 0.2197, 0.4819, 0.4248], ["B", "2b", 0, 0.7451, 0.5], ["B", "4c", 0.0966, 0.6725, 0.2246], ["B", "4c", 0.1129, 0.343, 0.22], ["O", "4c", 0.1403, 0.646, 0.3953], ["O", "4c", 0.1831, 0.5116, 0.1558], ["O", "4c", 0.2289, 0.3207, 0.819], ["O", "4c", 0.2395, 0.7075, 0.8501], ["O", "4c", 0.2466, 0.8525, 0.6037]], "relaxed_in": "r²SCAN", "starting_structure": "a calculated one from the Materials Cloud three-dimensional crystals database, as copied in the data set Massive Atomic Diversity"}, "ground_state": {"method": "r²SCAN", "program": "dft", "energy_above_hull_meV_per_atom": 0, "magnetic_order": "none"}, "notes_on_the_results": {"notes": ["The holes are so heavy that they may hop rather than move in bands, which the calculation assumes.", "The bands have a gap of 5.39 eV, against a gap of 5.39 eV without spin–orbit coupling.", "Within 0.3 eV of their top, the valence bands have maxima at a point near k = (0.07, 0.57, −0.29) (2 valleys) and at the zone-boundary point k = (0, 1, 0.5) (one valley, 0.16 eV lower). Here k is in the reciprocal axes of the conventional cell. Valleys with a barrier of under 15 meV between them count as one. Where two bands cross, the interpolation can make the crossing look like a valley.", "The sums count the calculated bands' states within 1.2 eV of the band edges, with BoltzTraP2's limit on the Fermi function's argument (fd._FD_XMAX) set to 60. For the second set, our script finds the mean squared velocity at each energy in bins of 0.005 meV, on up to eight randomly shifted k-meshes.", "BoltzTraP2 interpolated the bands from 651 k-points that symmetry leaves distinct, and misses further points near the edges by about 1 meV. The crystal's lattice planes lie up to 8.3 Å apart, so each k-point near a band edge was put on a line of 16 across the zone, at right angles to those planes. As a check, the sums were repeated with lines of half as many, and with a Fourier series that is smoother from one line to the next, each time with other random shifts. That changes the given tables of Seebeck coefficients and conductivities by 1% or less, with a coefficient's size taken as at least 86 μV/K and at most 500.", "The highest power factor is sought among the dopings of 10¹⁷ to 10²¹ per cm³ that give the coefficient the carriers' own sign, and leave the Fermi level within 0.5 eV of the gap. At 300, 600 and 900 K it is still rising at one of those limits."]}, "run_times": {"this_property": ["r²SCAN+SOC single point with band energies, 2 runs (18 atoms, 75 k-points): 18 s (bands at 93 k-points) and 21 s (bands at 108 k-points) on 16 vCPUs (AMD EPYC).", "r²SCAN+SOC single point with band energies, 2 runs (18 atoms, 75 k-points, bands at 248 k-points): 37 to 53 s each on 16 vCPUs.", "BoltzTraP2, band interpolation and Boltzmann transport, 3 runs (18 atoms, 20 bands): from 62 s (327 irreducible k-points) to 74 s (651 irreducible k-points) on 4 vCPUs (Intel Xeon), summing to 3.5 min.", "BoltzTraP2, band interpolation and search for valleys (18 atoms, 20 bands, 161 irreducible k-points): 3 s on 4 vCPUs (AMD EPYC).", "Together these used 49 vCPU-minutes."]}}